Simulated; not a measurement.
{"formula": "Li2EuGeS4", "space_group": "I-42m", "property": "the band gap in LAK, TASK, mTASK or HLE17, semilocal stand-ins for a hybrid", "method": {"name": "a meta-GGA made for gaps, starting from the crystal as relaxed in r²SCAN", "program": "VASP 6.6.1", "settings": {"functional": "mTASK"}, "in_general": "Each meta-GGA is self-consistent on the ground state's structure and magnetic order, without spin–orbit coupling. In our tests against measured gaps, mean errors for s–p semiconductors and wide-gap insulators were: TASK +0.1 and −0.5 eV, mTASK +0.4 and +0.5, LAK −0.2 and −2.4, HLE17 −0.3 and −1.7, and r²SCAN −0.6 and −2.5. All were low for oxides with empty d shells, and TASK averaged −0.7 in oxides and fluorides. VASP gives the levels, and our own scripts find the band edges. Any check in GPAW calls Libxc through a wrapper of our own for LAK and HLE17, and makes some of its PAW files afresh."}, "structure": {"cell": {"a": 6.539, "c": 7.691}, "sites": [["Li", "4d", 0, 0.5, 0.25], ["Eu", "2a", 0, 0, 0], ["Ge", "2b", 0, 0, 0.5], ["S", "8i", 0.1973, 0.1973, 0.336]], "relaxed_in": "r²SCAN", "starting_structure": "a measured one from the Crystallography Open Database"}, "values": {"band_gap_in_mTASK_in_eV": null, "excess_of_the_least_direct_gap_over_the_band_gap_in_mTASK_in_eV": null}, "notes_on_the_results": {"notes": ["Band gap in mTASK, by VASP, on the structure and in the magnetic order that r²SCAN gave: not settled, since the electrons did not reach self-consistency. VASP's last run ended with a residual of 0.211 in the density, where under 0.02 is needed."]}, "run_times": {"this_calculation": ["VASP, mTASK ground state and band-edge search, including its r²SCAN start, with its SCF unconverged (16 atoms, 64 k-points, spin-polarised): 2.1 h on 16 vCPUs (AMD EPYC)."]}}